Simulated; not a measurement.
{"formula": "NiCo2Se6", "space_group": "C2/m", "property": "orbital make-up of the electronic states", "method": {"name": "r²SCAN+rVV10, with Löwdin's projections of the states", "program": "our DFT code", "known_error": "In our tests on 61 crystals, our DFT code and VASP agreed within 0.05 eV on a centre and 1 point on a share nine times in ten, but another choice of orbitals often changes a share by 10 to 60% of itself, and typically moves a centre by 0.1 eV, or by 0.3 for an early metal's d and 0.7 for a metal's p."}, "notes": ["Our DFT code projects the states on free atoms' orbitals, made orthogonal by Löwdin's method, and our own script averages over energy, so counts and shares are approximate.", "A shell's centre is the mean energy of the middle 80% of its filled states, over all its element's atoms, and its marks are the means around their 10% and 90% points. Its count includes its share of the bonds, so a formally empty shell has one too.", "Energies are from the Fermi level, and states are counted down to −12 eV, or −17 for Se 4p. A shell may have gaps between its marks, so its centre is a mean and needn't be a level. Weight in a distant band can pull a mark far out, and the centre too.", "Densities of states are of both spins, and are converged to about 5%, except beside narrow peaks and in dips. Those at the Fermi level are averaged over about 0.1 eV, so beside a steep edge they take in its tail.", "The rest of the states lies in shells that aren't named, such as most elements' outer s, or in no orbital, as between the atoms. Most metals' empty p shells aren't projected on, so their neighbours' counts and shares take in part of that weight.", "These states are calculated without spin–orbit coupling, which would split Se 4p."], "values": {"filled_shells": {"Ni 3d": {"electrons_per_atom": 8.6, "centre_eV": -2.64, "lower_mark_eV": -4.4, "upper_mark_eV": -1.4}, "Co 3d": {"electrons_per_atom": 7.7, "centre_eV": -1.68, "lower_mark_eV": -3.9, "upper_mark_eV": -0.6}, "Se 4p": {"electrons_per_atom": 4.3, "centre_eV": -3.54, "lower_mark_eV": -5.8, "upper_mark_eV": -0.8}}, "states_at_the_fermi_level_per_eV_per_atom": 0.42, "mean_states_per_eV_per_atom_in_ranges_from_the_fermi_level": {"−1.5 to 0 eV": 1.1, "−0.3 to 0 eV": 0.55, "0 to 0.3 eV": 0.31, "0 to 1.5 eV": 0.42}, "shares_at_the_fermi_level_percent": {"Se 4p": 64, "Co 3d": 26, "Ni 3d": 5, "the rest": 4}, "states_at_the_fermi_level_per_eV_per_atom_of_its_element": {"Ni 3d": 0.2, "Co 3d": 0.5, "Se 4p": 0.41}}, "structure": {"cell": {"a": 10.471, "b": 3.603, "c": 10.296, "beta": 118.76}, "sites": [["Ni", "2a", 0, 0, 0], ["Co", "4i", 0.335, 0, 0.6667], ["Se", "4i", 0.1097, 0, 0.4476], ["Se", "4i", 0.2232, 0, 0.2233], ["Se", "4i", 0.4409, 0, 0.1126]], "relaxed_in": "r²SCAN+rVV10", "starting_structure": "a calculated one from the Alexandria database"}, "ground_state": {"method": "r²SCAN+rVV10", "program": "our DFT code", "energy_above_hull_meV_per_atom": 58, "magnetic_order": "none"}, "notes_on_the_results": {"notes": ["Within 1.5 eV of the Fermi level the density of states, per eV and atom and averaged over about 0.1 eV, is highest (1.57) at −1.20 eV. It stays above half of that from −2.38 to −0.33 eV, which reaches beyond those 1.5 eV. Within 1.5 eV of the Fermi level it is lowest (0.19) at +0.50 eV."]}, "run_times": {"this_property": ["Our DFT code, r²SCAN+rVV10 single point with density of states (9 atoms, 11×11×11 k-mesh, 20×20×20 k-mesh for the density of states): 2.1 min on 16 vCPUs (AMD EPYC)."]}}